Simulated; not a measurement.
{"formula": "La2AuGa4Al3", "space_group": "P-4m2", "property": "relaxed structure and formation energy", "method": {"name": "r²SCAN", "program": "dft", "known_error": "On alloys and other crystals with few anions or none in our tests, it missed measured formation enthalpies by 0.05 eV per atom and volumes by 1.5% on average. Its competing phases and elements may have used any of our builds. Put on one zero, their energies agreed within 0.13 meV per atom in nine of ten, but about one magnetic run in fifty ended in another state."}, "notes": ["A learned potential took the relaxation's first steps, and DFT finished it. No distortion of lower symmetry was looked for, except any that an order of spins or orbitals brings, so the crystal may be unstable against one.", "The values with spin–orbit coupling rest on a further run, with no atom moved. All the others leave it out.", "The hull is built from a list of measured and predicted phases of these elements, in the same method. Most of those were relaxed by a learned potential and then loosely by DFT, which in a few left the potential's cell as it was.", "In our tests the cohesive energies of 22 transition metals missed by 0.4 eV per atom on average, and a compound carries its elements' errors in proportion.", "The states at the Fermi level are averaged over about 0.1 eV.", "A label such as Ga1 counts that element's sites, in the structure's order.", "The formation energy is relative to double hcp La, fcc Au, α-Ga and fcc Al.", "Our list of phases has no other structure of this formula, so none was compared."], "values": {"formation_energy_eV_per_atom": -0.598, "energy_above_hull_meV_per_atom": 73, "cohesive_energy_eV_per_atom": 3.94, "band_gap_eV": 0.0, "states_at_fermi_level_per_eV_per_atom": 0.23, "unenhanced_sommerfeld_coefficient_mJ_per_K2_per_mol_of_atoms": 0.53, "density_g_per_cm3": 6.77, "volume_Å3_per_atom": 20.47, "magnetic_order": "none", "formation_energy_with_spin_orbit_eV_per_atom": -0.604, "band_gap_with_spin_orbit_eV": 0.0, "states_at_fermi_level_with_spin_orbit_per_eV_per_atom": 0.22, "dimensions_of_bonding": 3, "is_polar": false, "nearest_neighbours_Å": {"Ga–Al": 2.49, "Au–Ga": 2.63, "La–Ga": 3.33}, "neighbours": {"La": "8 Ga (4 at 3.33 and 4 at 3.44 Å), 6 Al (4 at 3.34 and 2 at 3.46 Å) and 2 Au at 3.46 Å", "Au": "4 Ga at 2.63 Å, 4 Al at 3.10 Å and 4 La at 3.46 Å [distorted cuboctahedron]", "Ga1 and Ga2": "4 Al at 2.60 Å, 4 Ga at 3.10 Å and 4 La at 3.44 Å [distorted cuboctahedron]", "Ga3": "3 Al (1 at 2.49 and 2 at 2.63 Å), 2 Au at 2.63 Å and 4 La at 3.33 Å", "Al1": "4 Ga at 2.63 Å, 4 Au at 3.10 Å and 4 La at 3.46 Å [distorted cuboctahedron]", "Al2": "5 Ga (1 at 2.49 and 4 at 2.60 Å) and 4 La at 3.34 Å"}, "lowest_mixture_of_other_formulas": [{"formula": "LaAu2GaAl4", "space_group": "P4/nmm", "share_of_atoms": 0.356, "formation_energy_eV_per_atom": -0.668, "structure_is_by_analogy": true}, {"formula": "LaGa2Al", "space_group": "C2/m", "share_of_atoms": 0.311, "formation_energy_eV_per_atom": -0.667, "structure_is_by_analogy": true}, {"formula": "La3Ga8", "space_group": "Immm", "share_of_atoms": 0.244, "formation_energy_eV_per_atom": -0.727, "structure_is_from": "Alexandria"}, {"formula": "LaAuGa2Al4", "space_group": "P4/mmm", "share_of_atoms": 0.089, "formation_energy_eV_per_atom": -0.543, "structure_is_by_analogy": true}], "energy_above_that_mixture_meV_per_atom": 73}, "structure": {"cell": {"a": 4.378, "c": 10.68}, "sites": [["La", "2g", 0, 0.5, 0.2512], ["Au", "1a", 0, 0, 0], ["Ga", "1c", 0.5, 0.5, 0.5], ["Ga", "1d", 0, 0, 0.5], ["Ga", "2g", 0, 0.5, 0.8641], ["Al", "1b", 0.5, 0.5, 0], ["Al", "2g", 0, 0.5, 0.6305]], "relaxed_in": "r²SCAN", "before_relaxation": {"source": "a calculated one from the Alexandria database", "space_group": "P-4m2", "cell": {"a": 4.398, "c": 10.744}, "sites": [["La", "2g", 0, 0.5, 0.2522], ["Au", "1a", 0, 0, 0], ["Ga", "1c", 0.5, 0.5, 0.5], ["Ga", "1d", 0, 0, 0.5], ["Ga", "2g", 0, 0.5, 0.8631], ["Al", "1b", 0.5, 0.5, 0], ["Al", "2g", 0, 0.5, 0.6305]]}}, "notes_on_the_results": {"notes": ["No lower state came from starting with parallel spins.", "It has no gap, as the valence and conduction bands overlap, by at least 0.66 eV.", "With spin–orbit coupling it has no gap, as the valence and conduction bands overlap by at least 0.63 eV. Without it there is none, as they overlap by at least 0.66 eV. The two overlaps come from different k-points, so a change in them needn't all be the coupling's."]}, "run_times": {"relaxation_and_ground_state": ["The learned potential PET-MAD, first guess at the structure, which DFT may not use (10 atoms): 15 s on 4 vCPUs (AMD EPYC).", "r²SCAN single point, 5 runs (10 atoms): from 13 s (192 k-points, light settings) to 24 s (432 k-points) on 4 vCPUs (AMD EPYC), summing to 97 s.", "r²SCAN relaxation (10 atoms, 196 k-points, 5 steps): 11 s on 16 vCPUs (AMD EPYC).", "r²SCAN single point with band energies, 2 runs (10 atoms, 256 k-points): 11 s (bands at 121 k-points) and 24 s (bands at 357 k-points) on 16 vCPUs (AMD EPYC).", "r²SCAN single point with band energies, 2 runs (10 atoms, 256 k-points): 21 s (bands at 22 k-points) and 26 s (bands at 40 k-points) on 4 vCPUs (AMD EPYC).", "r²SCAN single point with density of states (10 atoms, 147 k-points, 1,176-point k-mesh for the density of states): 10 s on 16 vCPUs (AMD EPYC).", "r²SCAN+SOC single point with density of states (10 atoms, 147 k-points, 1,176-point k-mesh for the density of states): 32 s on 16 vCPUs (AMD EPYC).", "r²SCAN+SOC single point with band energies (10 atoms, 147 k-points, bands at 14 k-points): 16 s on 16 vCPUs (AMD EPYC).", "Together these used 38 vCPU-minutes."]}}